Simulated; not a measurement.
{"formula": "BaB12H12", "space_group": "P31c", "property": "surface energy and band edges", "of": {"face": "(1 0 -1 0)", "termination": "H (out of BH2), with half a plane of H at 0.56 Å, BH (out of BH2) at 1.07 Å and BH at 1.39 Å beneath it as cut"}, "method": {"name": "r²SCAN on a slab, with HSE06 for the band edges that are marked so", "program": "dft", "known_error": "In our tests on ten faces, ionisation energies were on average 0.4 eV off in HSE06 and 0.8 in r²SCAN, and up to 1.1 and 1.7 too low (MgO), and seven faces' affinities 0.3 and 0.4 eV off on average, and up to 0.9 and 1.2; the surface energy is untested."}, "notes": ["The band edges are the crystal's own, and leave out the face's states in the gap.", "The cut isn't flat, but goes round some atoms.", "The cut breaks 7.0 Ba–H (2.72 to 2.96 Å) bonds per nm², for the two new faces together.", "The slab is bare and stoichiometric. A learned potential (PET-OMat) chose its cut and starting positions, from which r²SCAN relaxed it, with its middle held. A reconstruction may have been missed.", "The remaining notes are on the crystal's structure and ground state.", "The gap in r²SCAN is typically 20 to 30% too narrow, by our tests."], "caution": "Some of these results are doubtful; see the notes after them.", "structure": {"cell": {"a": 7.292, "c": 11.776}, "sites": [["Ba", "2b", "1/3", "2/3", -0.0003], ["B", "6c", 0.0848, 0.4711, 0.3477], ["B", "6c", 0.1365, 0.7194, 0.4023], ["B", "6c", 0.1797, 0.5448, 0.4887], ["B", "6c", 0.2121, 0.6998, 0.2613], ["H", "6c", 0.0016, 0.7596, 0.9223], ["H", "6c", 0.0739, 0.4586, 0.5706], ["H", "6c", 0.0902, 0.4223, 0.8249], ["H", "6c", 0.1243, 0.7243, 0.1816]], "relaxed_in": "r²SCAN", "starting_structure": "a calculated one from the Materials Project", "slab": {"atoms": 150, "thickness_A": 18.9, "surface_cell": {"a": 7.29, "b": 11.78, "gamma": 90.0}}}, "values": {"surface_energy_J_per_m2": 0.16, "ionisation_energy_eV": 7.92, "electron_affinity_eV": 1.66, "ionisation_energy_hse06_eV": 8.4, "electron_affinity_hse06_eV": 1.44, "gap_at_face_eV": 5.36, "filled_surface_states_above_valence_top_eV": 0.49, "empty_surface_states_below_conduction_bottom_eV": 0.4, "tensile_surface_stress_averaged_over_directions_N_per_m": 0.1, "outer_atoms_move_out_from_slab_middle_A": {"H": -0.02}}, "ground_state": {"method": "r²SCAN", "program": "dft", "energy_above_hull_meV_per_atom": 0, "magnetic_order": "none"}, "notes_on_the_results": {"notes": ["The gap is wider than any in our tests, so the band edges may be off by more than in those."]}, "run_times": {"this_property": ["The learned potential PET-OMat, first guess at the structure, which DFT may not use (50 atoms): 12 s on 4 vCPUs (AMD EPYC).", "The learned potential PET-OMat, screening and relaxations of candidate slabs, 7 runs: from 10 s (at most 128 atoms) to 7.2 min (at most 200 atoms, 9 faces) on 16 vCPUs (AMD EPYC), summing to 25 min.", "r²SCAN relaxation in a fixed cell, 4 runs (cell with vacuum): from 32 s (100 atoms, 6 k-points, 5 steps) to 2.0 min (250 atoms, 4 k-points, 5 steps) on 16 vCPUs (AMD EPYC), summing to 4.4 min.", "r²SCAN single point, 13 runs: from 18 s (100 atoms, 4 k-points, cell with vacuum) to 11 min (250 atoms, 32 k-points, cell with vacuum) on 16 vCPUs (AMD EPYC), summing to 21 min.", "r²SCAN single point, 4 runs (50 atoms): from 19 s (3×3×3 k-mesh) to 39 s (36 k-points) on 4 vCPUs (AMD EPYC), summing to 2.2 min.", "r²SCAN single point with band energies, 2 runs (cell with vacuum): 88 s (150 atoms, 6 k-points, bands at 17 k-points) and 3.3 min (250 atoms, 4 k-points, bands at 12 k-points) on 16 vCPUs (AMD EPYC).", "r²SCAN single point with band energies, 2 runs (50 atoms, bands at 1 k-point): 16 s (12 k-points) and 19 s (18 k-points) on 4 vCPUs (AMD EPYC).", "HSE06 single point with band energies (50 atoms, 12 k-points, bands at 3 k-points): 38 s on 16 vCPUs (AMD EPYC).", "HSE06 single point, 2 runs (cell with vacuum): 83 s (100 atoms, 4 k-points) and 2.3 min (150 atoms, 2 k-points) on 16 vCPUs (AMD EPYC).", "Together these used 16 vCPU-hours.", "These runs were for 4 cuts of its faces together."]}}